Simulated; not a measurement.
{"formula": "LiCe2Ir4Si3", "space_group": "P-4m2", "property": "Bader charges", "method": {"name": "r²SCAN, with Bader's analysis of the density", "program": "our DFT code", "known_error": "In our tests on over 100 crystals, our DFT code's and VASP's mean charges of an element differed by 0.01 e in the median, and by about 0.3 e at most, in perchlorates, where our DFT code's match a calculation with all the electrons."}, "notes": ["Sites are numbered by element in the order of the structure's list, and are given only where an element's atoms differ by 0.05 e or more.", "A Bader charge is not an oxidation state: in a salt it's usually smaller, and in an alloy it also counts how the atoms share the space.", "Our own script averages the atoms' charges, and gives any maximum of the density on a bond between two like atoms of a non-metal or metalloid to those atoms.", "Electrons between the atoms, as in an electride, count as an atom's unless the density has a maximum there.", "The values leave out spin–orbit coupling.", "The remaining notes are on the crystal's structure and ground state.", "r²SCAN leaves the 4f electron of trivalent Ce at the Fermi level, which can make an insulator a metal. A partly filled 4f shell has several states in r²SCAN, and a calculation can end in one that is up to 0.1 eV per atom above the lowest.", "r²SCAN can give a metal moments that are too large, or that the real one lacks, and can choose the wrong order."], "caution": "The crystal's structure or ground state is in some doubt; see the notes after the results.", "structure": {"cell": {"a": 4.096, "c": 10.122}, "sites": [["Li", "1a", 0, 0, 0], ["Ce", "2g", 0, 0.5, 0.2426], ["Ir", "1c", 0.5, 0.5, 0.5], ["Ir", "1d", 0, 0, 0.5], ["Ir", "2g", 0, 0.5, 0.8615], ["Si", "1b", 0.5, 0.5, 0], ["Si", "2g", 0, 0.5, 0.6256]], "relaxed_in": "r²SCAN", "starting_structure": "a calculated one from the Alexandria database"}, "values": {"mean_charges_e": {"Li": 0.84, "Ce": 1.62, "Ir": -1.68, "Si": 0.89}, "charges_of_unlike_sites_e": {"Ir1": -1.47, "Ir2": -1.51, "Ir3": -1.88, "Si1": 0.35, "Si2": 1.16}, "mean_basin_volumes_Å3": {"Li": 2.9, "Ce": 18.8, "Ir": 23.7, "Si": 11.5}}, "ground_state": {"method": "r²SCAN", "program": "our DFT code", "energy_above_hull_meV_per_atom": 0, "magnetic_order": "ferromagnetic", "kind_of_order_is_decided_in_this_method": false}, "notes_on_the_results": {"notes": ["The remaining notes are on the crystal's structure and ground state.", "The magnetic order is undecided, since the lowest states are too close to rank with confidence."]}, "run_times": {"this_property": ["Our DFT code, r²SCAN single point with Bader charges (10 atoms, 576 k-points, spin-polarised): 3.9 min on 16 vCPUs (Intel Xeon)."]}}